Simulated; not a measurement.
{"formula": "Ti3MnCo2", "space_group": "P4/mmm", "property": "magnetic ground state among collinear orders", "method": {"name": "r²SCAN", "program": "dft", "known_error": "On metals of V to Ni other than oxides and halides in our tests, it told rightly whether a magnet has a net moment or is an antiferromagnet in 82 of 96, made strong magnets' net moments 14% too large on average, and gave moments to 13 of 22 that have no magnetic order. Its competing phases and elements may have used one too. Put on one zero, their energies agreed within 0.13 meV per atom in nine of ten, but about one magnetic run in fifty ended in another state."}, "notes": ["The moments are spins alone, and a site's is that within a sphere whose radius is about 0.4 of its atom's shortest bond.", "A label such as Ti1 counts that element's sites, in the structure's order.", "The polarisation is averaged over about 0.1 eV.", "Moments that are too large can reverse the polarisation's sign, as they do in iron.", "r²SCAN puts the magnetic metals Cr, Fe and Co too low in energy beside many of their compounds, so one that has been made can seem unstable, most of all where that element is among its competing phases.", "In our tests r²SCAN made most magnetic metals' net moments too large, a few by over half. A weak moment can be several times too large, and even a large one may not be real."], "caution": "Some of these results are doubtful; see the notes after them.", "structure": {"cell": {"a": 2.973, "c": 8.926}, "sites": [["Ti", "1a", 0, 0, 0], ["Ti", "2g", 0, 0, 0.3395], ["Mn", "1d", 0.5, 0.5, 0.5], ["Co", "2h", 0.5, 0.5, 0.1646]], "relaxed_in": "r²SCAN", "starting_structure": "a calculated one from the Open Quantum Materials Database"}, "values": {"magnetic_order": "ferromagnetic", "kind_of_order_is_decided_in_this_method": true, "net_moment_μB_per_formula_unit": 1.14, "magnetisation_T": 0.17, "site_moments_μB": {"Ti1": -0.37, "Ti2": -0.22, "Mn": 0.14, "Co": 1.25}, "spin_polarisation_at_fermi_level_percent": 46, "list_of_orders": [{"order": "parallel spins", "energy_meV_per_magnetic_atom": 0}, {"order": "spins opposed in none of the Co–Co pairs at 2.94 Å, none at 2.97 Å and all at 5.98 Å", "energy_meV_per_magnetic_atom": 18.3}, {"order": "spins opposed in half of the Co–Co pairs at 2.94 Å, none at 2.97 Å and all at 5.98 Å", "energy_meV_per_magnetic_atom": 31}, {"order": "spins opposed in all of the Co–Co pairs at 2.94 Å, none at 2.97 Å and none at 5.98 Å", "energy_meV_per_magnetic_atom": 38}]}, "ground_state": {"method": "r²SCAN", "program": "dft", "energy_above_hull_meV_per_atom": 2}, "notes_on_the_results": {"notes": ["By their coarse meshes of k-points, the list's energies can be several meV off.", "The opposed moments on Ti are too small to count in the order's name, and over 0.5 μB they would make it ferrimagnetic.", "This is the lowest state found from 20 collinear starts. The list's distances and energies, per Co, are from rougher runs with fewer k-points, on the structure relaxed from parallel spins. With the two compared states relaxed and with the full k-points, the best other state lies 16.3 meV per Co higher. The list leaves out further states, from +59 up."]}}